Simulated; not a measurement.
{"formula": "GdCo5P3", "space_group": "Pnma", "property": "orbital make-up of the electronic states", "method": {"name": "r²SCAN, with Löwdin's projections of the states", "program": "our DFT code", "known_error": "In our tests on 61 crystals, our DFT code and VASP agreed within 0.05 eV on a centre and 1 point on a share nine times in ten, but another choice of orbitals often changes a share by 10 to 60% of itself, and typically moves a centre by 0.1 eV, or by 0.3 for an early metal's d and 0.7 for a metal's p."}, "notes": ["Our DFT code projects the states on free atoms' orbitals, made orthogonal by Löwdin's method, and our own script averages over energy, so counts and shares are approximate.", "A shell's centre is the mean energy of the middle 80% of its filled states, over all its element's atoms, and its marks are the means around their 10% and 90% points. Its count includes its share of the bonds, so a formally empty shell has one too.", "r²SCAN puts Gd's filled 4f states about 3 eV too high, and its empty ones too low.", "Energies are from the Fermi level, and states are counted down to −12 eV, or −17 for Gd 5d and P 3p. A shell may have gaps between its marks, so its centre is a mean and needn't be a level. Weight in a distant band can pull a mark far out, and the centre too.", "Densities of states are of both spins, and are converged to about 5%, except beside narrow peaks and in dips. Those at the Fermi level are averaged over about 0.1 eV, so beside a steep edge they take in its tail.", "The rest of the states lies in shells that aren't named, such as most elements' outer s, or in no orbital, as between the atoms. Most metals' empty p shells aren't projected on, so their neighbours' counts and shares take in part of that weight.", "The d shell of Gd is wide enough to take in part of the neighbours' states, so its weight in the filled states and at the Fermi level can be too high.", "These states are calculated without spin–orbit coupling, which would split Gd 4f.", "The remaining notes are on the crystal's structure and ground state.", "r²SCAN can give a metal moments that are too large, or that the real one lacks, and can choose the wrong order."], "caution": "The crystal's structure or ground state is in some doubt; see the notes after the results.", "values": {"filled_shells": {"Gd 5d": {"electrons_per_atom": 2.6, "centre_eV": null, "lower_mark_eV": null, "upper_mark_eV": -0.6}, "Gd 4f": {"electrons_per_atom": 7.1, "centre_eV": -4.47, "lower_mark_eV": -4.8, "upper_mark_eV": -4.3}, "Co 3d": {"electrons_per_atom": 7.9, "centre_eV": -2.11, "lower_mark_eV": -4.7, "upper_mark_eV": -0.7}, "P 3p": {"electrons_per_atom": 3.7, "centre_eV": -5.2, "lower_mark_eV": -7.0, "upper_mark_eV": -2.4}}, "states_at_the_fermi_level_per_eV_per_atom": 0.38, "mean_states_per_eV_per_atom_in_ranges_from_the_fermi_level": {"−1.5 to 0 eV": 1.22, "−0.3 to 0 eV": 0.5, "0 to 0.3 eV": 0.24, "0 to 1.5 eV": 0.51}, "shares_at_the_fermi_level_percent": {"Co 3d": 74, "P 3p": 11, "Gd 5d": 8, "Gd 4f": 1, "the rest": 6}, "states_at_the_fermi_level_per_eV_per_atom_of_its_element": {"Gd 5d": 0.28, "Gd 4f": 0.026, "Co 3d": 0.5, "P 3p": 0.13}}, "structure": {"cell": {"a": 11.686, "b": 3.664, "c": 10.221}, "sites": [["Gd", "4c", 0.202, 0.25, 0.0823], ["Co", "4c", 0.1755, 0.25, 0.7795], ["Co", "4c", 0.1967, 0.25, 0.3828], ["Co", "4c", 0.4331, 0.25, 0.9675], ["Co", "4c", 0.4884, 0.25, 0.5936], ["Co", "4c", 0.4916, 0.25, 0.2118], ["P", "4c", 0.1123, 0.25, 0.5812], ["P", "4c", 0.3674, 0.25, 0.7725], ["P", "4c", 0.3922, 0.25, 0.3963]], "relaxed_in": "r²SCAN", "starting_structure": "a calculated one from the Materials Project"}, "ground_state": {"method": "r²SCAN", "program": "our DFT code", "energy_above_hull_meV_per_atom": 0, "magnetic_order": "antiferromagnetic", "kind_of_order_is_decided_in_this_method": false}, "notes_on_the_results": {"notes": ["Part of Gd 5d lies far down, among the s bands, which pull its lower mark down to −10.2 eV, and can pull its centre too, which comes out at −3.63 eV, so neither is given as a value.", "Within 1.5 eV of the Fermi level the density of states, per eV and atom and averaged over about 0.1 eV, is highest (1.76) at −1.25 eV. Within 1.5 eV of the Fermi level it is lowest (0.18) at +0.30 eV.", "The remaining notes are on the crystal's structure and ground state.", "The magnetic order is undecided, since the lowest states are too close to rank with confidence."]}, "run_times": {"this_property": ["Our DFT code, r²SCAN single point with density of states (36 atoms, 120 k-points, 756-point k-mesh for the density of states, spin-polarised): 19 min on 16 vCPUs (AMD EPYC)."]}}